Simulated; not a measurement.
{"formula": "AgGaS2", "space_group": "I-42d", "property": "sound speeds, the Debye temperature, and rough estimates of the thermal conductivity", "method": {"name": "Christoffel's equation for sound, starting from the crystal as relaxed in r²SCAN+D3", "program": "dft", "run_in": "r²SCAN+D3", "by_quantity": ["Debye temperature, longitudinal speed of sound, transverse speed of sound: r²SCAN+D3, from the elastic constants"], "in_general": "The elastic constants, from strained cells in the ground state's own method, give the speeds and the Debye temperature. Cahill's model gives the conductivity of a glass, and Slack's formula a rough one for the crystal, with no scattering calculated and the anharmonicity guessed from Poisson's ratio. In our test on 51 measured crystals, with r²SCAN's elastic constants, Slack's was typically off by a factor of 2.6, either way. The ground state's own program gives the stresses. Our own scripts fit the elastic constants to them, and apply the published formulas."}, "structure": {"cell": {"a": 5.731, "c": 10.308}, "sites": [["Ag", "4a", 0, 0, 0], ["Ga", "4b", 0, 0, 0.5], ["S", "8d", 0.2885, 0.25, 0.125]], "relaxed_in": "r²SCAN+D3", "starting_structure": "a measured one from the Crystallography Open Database"}, "values": {"longitudinal_sound_speed_of_a_polycrystal_in_km/s": 4.52, "shear_sound_speed_of_a_polycrystal_in_km/s": 2.0, "Debye_mean_of_the_sound_speeds_in_km/s": 2.23, "highest_sound_speed_in_any_direction_in_km/s": 4.85, "lowest_sound_speed_in_any_direction_in_km/s": 1.59, "acoustic_impedance_of_a_polycrystal_in_MRayl": 21.4, "Debye_temperature_from_the_elastic_constants_in_K": 240, "least_lattice_thermal_conductivity_at_300_K_by_Cahill's_model_in_W/(m_K)": 0.58, "lattice_thermal_conductivity_at_300_K_by_Slack's_formula_in_W/(m_K)": 1.0}, "notes_on_the_results": {"notes": ["Sound, from the elastic constants by the DFT code's r²SCAN+D3: in a polycrystal 4.52 km/s lengthwise and 2.00 in shear, from a bulk modulus of 71.6 GPa, a shear modulus of 19.0 GPa and a density of 4.74 g/cm³. Its acoustic impedance is 21.4 MRayl.", "The three waves' speeds in km/s are 4.44, 2.64 and 2.11 along a; 4.13, 2.11 and 2.11 along c. Over all directions they range from 1.59 to 4.85.", "Debye temperature: 240 K, from a mean speed of 2.23 km/s, which is over the single crystal's directions and weights the slowest waves most.", "Cahill's model gives 0.58 W/(m K) at 300 K for the conductivity that its lattice would have as a glass, which is roughly the least that it could have.", "Slack's formula gives 1 W/(m K) at 300 K, for 8 atoms in the primitive cell and a Grüneisen parameter of 2.39, which is only guessed from Poisson's ratio, 0.38. No scattering of phonons was calculated."]}, "run_times": {"this_calculation": ["r²SCAN+D3 relaxation in a fixed cell for the elastic constants, 2 runs (8 atoms, 5×5×5 k-mesh, 6 steps): 29 s each on 16 vCPUs (Intel Xeon).", "r²SCAN+D3 relaxation in a fixed cell for the elastic constants, 3 runs (8 atoms, 5×5×5 k-mesh): from 34 s (2 steps) to 1.8 min (5 steps) on 4 vCPUs (Intel Xeon), summing to 3.4 min.", "Together these used 29 vCPU-minutes."]}}